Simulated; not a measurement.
{"formula": "TlNBr", "space_group": "P2_1/c", "property": "orbital make-up of the electronic states", "method": {"name": "r²SCAN+rVV10, with Löwdin's projections of the states", "program": "our DFT code", "known_error": "In our tests on 61 crystals, our DFT code and VASP agreed within 0.05 eV on a centre and 1 point on a share nine times in ten, but another choice of orbitals often changes a share by 10 to 60% of itself, and typically moves a centre by 0.1 eV, or by 0.3 for an early metal's d and 0.7 for a metal's p."}, "notes": ["Our DFT code projects the states on free atoms' orbitals, made orthogonal by Löwdin's method, and our own script averages over energy, so counts and shares are approximate.", "A shell's centre is the mean energy of the middle 80% of its filled states, over all its element's atoms, and its marks are the means around their 10% and 90% points. Its count includes its share of the bonds, so a formally empty shell has one too.", "What a shell has below the lowest energy that is counted, as in the 2s bands of N, O and F, is left out, so its count can be short.", "Energies are from the valence-band top, and states are counted down to −12 eV, or −17 for Tl 6s. A shell may have gaps between its marks, so its centre is a mean and needn't be a level. Weight in a distant band can pull a mark far out, and the centre too.", "The shares of the highest filled and the lowest empty state are means over any states that are degenerate with them. Those within 0.3 eV can differ, since a flatter band nearby can outweigh that state.", "The rest of the states lies in shells that aren't named, such as most elements' outer s, or in no orbital, as between the atoms.", "These states are calculated without spin–orbit coupling, which would split Br 4p and Tl 6p.", "The remaining notes are on the crystal's structure and ground state.", "Without spin–orbit coupling, the gap in r²SCAN+rVV10 of a halide of Tl or Pb is typically about 10% too narrow.", "With spin–orbit coupling a gap in r²SCAN+rVV10 is usually too narrow, so it needn't be nearer the real one than the gap without."], "caution": "The crystal's structure or ground state is in some doubt; see the notes after the results.", "values": {"filled_shells": {"Tl 6s": {"electrons_per_atom": 1.9, "centre_eV": -3.54, "lower_mark_eV": -4.8, "upper_mark_eV": -0.4}, "Tl 6p": {"electrons_per_atom": 0.7, "centre_eV": -1.89, "lower_mark_eV": -4.4, "upper_mark_eV": -0.6}, "N 2p": {"electrons_per_atom": 3.0, "centre_eV": -6.47, "lower_mark_eV": -8.2, "upper_mark_eV": -5.3}, "Br 4p": {"electrons_per_atom": 5.4, "centre_eV": -1.5, "lower_mark_eV": -3.5, "upper_mark_eV": -0.4}}, "shares_within_0.3_eV_of_the_valence_band_top_percent": {"Br 4p": 65, "Tl 6s": 27, "Tl 6p": 6, "the rest": 1}, "shares_within_0.3_eV_of_the_conduction_band_bottom_percent": {"N 2p": 62, "Tl 6p": 29, "Br 4p": 2, "Tl 6s": 1, "the rest": 5}, "shares_of_the_highest_filled_state_percent": {"Br 4p": 64, "Tl 6s": 30, "Tl 6p": 6, "the rest": 1}, "shares_of_the_lowest_empty_state_percent": {"N 2p": 45, "Tl 6p": 44, "Br 4p": 2, "the rest": 9}}, "structure": {"cell": {"a": 9.826, "b": 4.48, "c": 9.258, "beta": 75.24}, "sites": [["Tl", "4e", 0.1895, 0.2508, 0.3242], ["N", "4e", 0.5056, 0.0486, 0.9446], ["Br", "4e", 0.1338, 0.7479, 0.0888]], "relaxed_in": "r²SCAN+rVV10", "starting_structure": "a calculated one from the Alexandria database"}, "ground_state": {"method": "r²SCAN+rVV10", "program": "our DFT code", "energy_above_hull_meV_per_atom": 60, "magnetic_order": "none"}, "notes_on_the_results": {"notes": ["The remaining notes are on the crystal's structure and ground state.", "The crystal's relaxation moved far from the starting structure."]}, "run_times": {"this_property": ["Our DFT code, r²SCAN+rVV10 single point with density of states (12 atoms, 54 k-points, 546-point k-mesh for the density of states): 33 s on 16 vCPUs (Intel Xeon)."]}}